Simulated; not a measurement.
{"formula": "RbEuS2", "space_group": "R-3m", "property": "plasma frequency and Fermi velocity", "method": {"name": "r²SCAN+rVV10", "program": "The DFT code and BoltzTraP2 26.3.1", "known_error": "In our tests on 28 metals, its plasma frequencies missed the measured ones by 13% in the median and were mostly too high, most of all in the magnets Fe and FeSn, at 1.7 and 2.6 times the measured."}, "notes": ["BoltzTraP2 interpolated the bands from 512 irreducible k-points. The sums over the Fermi surface are at 300 K, without spin–orbit coupling. The plasma frequency is Drude's, unscreened. All electrons are taken to have one mean free path λ, which isn't calculated. Correlations that make electrons heavier are left out.", "These are the figures of the magnetic order that is given, and can change much with that order.", "The remaining notes are on the crystal's structure and ground state.", "r²SCAN can make the volume of a compound of divalent Eu 5% too small. It also binds trivalent Eu too weakly, by about 0.6 eV for each Eu atom beyond its usual error, in our test against measurement."], "caution": "Some of these results are doubtful; see the notes after them.", "values": {"plasma_frequency_eV": 1.22, "rms_fermi_velocity_1e5_m_per_s": 1.44, "resistivity_times_mean_free_path_1e-16_ohm_m2": 60.9, "lowest_plasma_frequency_eV": 0.33, "highest_plasma_frequency_eV": 1.47, "resistivity_times_mean_free_path_along_best_axis_1e-16_ohm_m2": 43.1, "resistivity_times_mean_free_path_along_worst_axis_1e-16_ohm_m2": 352, "spin_polarisation_of_current_percent": 100}, "structure": {"cell": {"a": 4.186, "c": 22.537}, "sites": [["Rb", "3a", 0, 0, 0], ["Eu", "3b", 0, 0, 0.5], ["S", "6c", 0, 0, 0.2315]], "relaxed_in": "r²SCAN+rVV10", "starting_structure": "a measured one from the Crystallography Open Database"}, "ground_state": {"method": "r²SCAN+rVV10", "program": "dft", "energy_above_hull_meV_per_atom": 28, "magnetic_order": "ferromagnetic", "kind_of_order_is_decided_in_this_method": false}, "notes_on_the_results": {"notes": ["The plasma frequency is 1.47 eV in the ab plane and 0.33 along c, with a root mean square of 1.22.", "The resistivity times λ is 43.1 × 10⁻¹⁶ Ω m² in the ab plane and 352 along c, with a harmonic mean of 60.9.", "The mean plasma frequency is 1.22 eV for the majority spin and 0.00 eV for the minority spin, which add in squares. In these sums the two spins have 0.78 and 0.00 states per eV and atom. With one relaxation time, the current's spin polarisation is 100%, in favour of the majority spin.", "r²SCAN+rVV10 puts europium's filled 4f states too high, so the real crystal may be a semiconductor, with no Fermi surface.", "The remaining notes are on the crystal's structure and ground state.", "Its Eu has a moment of about 6 μB, which marks it as trivalent, or nearly so. The real trivalent ion has no moment in its ground state, since its orbital moment, which is left out here, cancels its spin. r²SCAN+rVV10 also puts its one empty majority-spin 4f level at or just above the Fermi level, which closes any real gap or makes it far too narrow.", "The magnetic order is undecided, since the lowest states are too close to rank with confidence.", "r²SCAN puts europium's filled 4f states too high, which often closes a gap, and then makes its magnetic order unreliable. In that functional the crystal's electrons nearly fill whole bands, so the real one may well be a semiconductor.", "r²SCAN+rVV10 can choose the wrong magnetic order in a metal."]}, "run_times": {"this_property": ["r²SCAN+rVV10 single point with band energies, 5 runs (4 atoms, 2,048 k-points, spin-polarised): from 11 s (bands at 80 k-points) to 22 s (bands at 320 k-points) on 16 vCPUs (AMD EPYC), summing to 76 s.", "BoltzTraP2, band interpolation and Boltzmann transport, 3 runs (4 atoms, 5 bands): from 3 s (80 irreducible k-points) to 4 s (512 irreducible k-points) on 4 vCPUs (AMD EPYC), summing to 11 s.", "Together these used 21 vCPU-minutes."]}}